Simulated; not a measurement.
{"formula": "KBiP2S6", "space_group": "P2_1", "property": "surface energy and band edges", "of": {"face": "(1 0 0)", "termination": "S, with S at 1.10 Å beneath it as cut"}, "method": {"name": "r²SCAN on a slab, with HSE06 for the band edges that are marked so", "program": "dft", "known_error": "In our tests on ten faces, ionisation energies were on average 0.4 eV off in HSE06 and 0.8 in r²SCAN, and up to 1.1 and 1.7 too low (MgO), and seven faces' affinities 0.3 and 0.4 eV off on average, and up to 0.9 and 1.2; the surface energy is untested."}, "notes": ["The cut isn't flat, but goes round some atoms.", "The cut breaks 8.0 K–S (3.32 to 3.55 Å) and 2.7 Bi–S (3.09 Å) bonds per nm², besides 2.7 Bi–S (3.24 Å) contacts, for the two new faces together.", "The slab is bare and stoichiometric. A learned potential (PET-OMat) chose its cut and starting positions, from which r²SCAN relaxed it, with its middle held. A reconstruction may have been missed.", "The remaining notes are on the crystal's structure and ground state.", "Without spin–orbit coupling, the gap in r²SCAN of a compound of Pb, Bi or Po can be far wider than the real one, as it is in PbTe and Bi₂Te₃.", "With spin–orbit coupling a gap in r²SCAN is usually too narrow, so it needn't be nearer the real one than the gap without."], "structure": {"cell": {"a": 6.69, "b": 7.551, "c": 9.942, "beta": 92.17}, "sites": [["K", "2a", 0.1981, 0, 0.0022], ["Bi", "2a", 0.2931, 0.7408, 0.485], ["P", "2a", 0.187, 0.2894, 0.328], ["P", "2a", 0.2977, 0.5121, 0.2013], ["S", "2a", 0.0741, 0.7033, 0.7521], ["S", "2a", 0.0901, 0.7032, 0.2291], ["S", "2a", 0.1549, 0.4026, 0.5152], ["S", "2a", 0.3265, 0.4279, 0.0159], ["S", "2a", 0.407, 0.1005, 0.3288], ["S", "2a", 0.4492, 0.0897, 0.69]], "relaxed_in": "r²SCAN", "starting_structure": "a measured one from the Crystallography Open Database", "slab": {"atoms": 60, "thickness_A": 20.1, "surface_cell": {"a": 7.55, "b": 9.94, "gamma": 90.0}}}, "values": {"surface_energy_J_per_m2": 0.19, "ionisation_energy_eV": 6.3, "electron_affinity_eV": 3.77, "ionisation_energy_hse06_eV": 6.71, "electron_affinity_hse06_eV": 3.63, "gap_at_face_eV": 2.53, "tensile_surface_stress_averaged_over_directions_N_per_m": 0.1, "outer_atoms_move_out_from_slab_middle_A": {"S": -0.05}}, "ground_state": {"method": "r²SCAN", "program": "dft", "energy_above_hull_meV_per_atom": 0, "magnetic_order": "none"}, "notes_on_the_results": {"notes": ["The values leave out spin–orbit coupling, which takes the crystal's gap from 2.53 to 1.83 eV, and can move both band edges.", "Another cut of this face gives 0.16 J/m²."]}, "run_times": {"this_property": ["The learned potential PET-OMat, first guess at the structure, which DFT may not use (20 atoms): 9 s on 4 vCPUs (AMD EPYC).", "The learned potential PET-OMat, screening and relaxations of candidate slabs, 3 runs (at most 128 atoms): from 81 s (1 face) to 10 min (14 faces) on 16 vCPUs (AMD EPYC), summing to 13 min.", "r²SCAN relaxation in a fixed cell, 8 runs (cell with vacuum): from 2.0 min (40 atoms, 9 k-points, 4 steps) to 9.8 min (60 atoms, 6 k-points, 7 steps) on 16 vCPUs, summing to 38 min.", "r²SCAN single point, 8 runs (cell with vacuum): from 36 s to 84 s (both of those: 60 atoms, 9 k-points) on 16 vCPUs, summing to 7.3 min.", "r²SCAN single point, 7 runs: from 22 s (20 atoms, 3×3×3 k-mesh) to 89 s (40 atoms, 4 k-points, cell with vacuum) on 4 vCPUs, summing to 5.8 min.", "r²SCAN single point with band energies, 4 runs (60 atoms, cell with vacuum): from 3.6 min (9 k-points, bands at 16 k-points) to 6.0 min (9 k-points, bands at 14 k-points) on 16 vCPUs, summing to 20 min.", "r²SCAN single point with band energies, 2 runs (20 atoms, bands at 1 k-point): 23 s (18 k-points) and 30 s (24 k-points) on 4 vCPUs.", "HSE06 single point with band energies (20 atoms, 24 k-points, bands at 4 k-points): 2.9 min on 32 vCPUs (AMD EPYC).", "HSE06 single point, 4 runs (40 atoms, 4 k-points, cell with vacuum): 12 to 18 min each on 16 vCPUs (AMD EPYC), summing to 63 min.", "Together these used 40 vCPU-hours.", "These runs were for 4 cuts of its faces together."]}}